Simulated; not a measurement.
{"material": "amorphous SiO₂/largely crystalline HfO₂ with an oxide layer of 50% Ge and 50% Ti", "family": "dipole layers between amorphous silica and largely crystalline hafnia", "design": {"dopant": "Ge", "codopant": "Ti", "share": 50}, "added_cations_1e14_per_cm2": {"Ge": 3.63, "Ti": 3.63}, "method": "Learned potentials made this structure. NEP89 quenched the two films, and PET-MAD relaxed them, and then, with every mass set to 25 u, melted the middle of the stack at 5000 K, held it at 3200 K for 4.5 ps, cooled it to 1400 K in 9 ps and then to 100 K, and relaxed it. r²SCAN at 500 eV (PAW, Γ point, dipole correction) then relaxed it for up to 12 steps, towards 0.12 eV/Å. Atoms tagged 0 stayed where the potentials put them, and those tagged 2 moved as one body. The undoped stacks' and crystalline oxides' values were calculated beforehand in the DFT code, with the same PAW files. A threshold shift is the vacuum step of a blank, which is the same stack with a layer of HfO₂, less this stack's.", "check_against_measurements": "This method missed its check: for six elements, differences between mean shifts were 0.32 V off, where 0.25 was allowed and predicting no change gives 0.44. That supports a large change's direction, and not its size. The other quantities are unchecked. No measured shift was compared for Ge. Measured with Ti alone, in other stacks: about +0.25 V for 1 nm of its oxide (Maeng et al., Applied Physics Letters 96, 082905, 2010).", "limits": "There is no silicon channel, gate metal or fixed charge, and the layer was put at the interface by hand. The potentials have no explicit long-range electrostatics. PET-MAD's energies favour large dipoles more than r²SCAN's do, so it probably exaggerates differences between layers. The slab's free faces can set its gap. The melt's height is fixed by an assumed volume for each oxide, which the added thickness mostly repeats.", "note": "This is one small glass. Its step scatters from glass to glass by 0.6 to 1.2 V, depending on the layer, so only the mean of many is a prediction. A state's shares are as the DFT code divides it among the atoms, and another division would give other shares.", "zero_of_the_shifts": "The blank only adds HfO₂ to HfO₂, which should shift nothing, yet its vacuum step lies 0.26 ± 0.05 V from that of the stack with no layer, for an unknown cause. So the zero of these shifts is unsure by about that much, and those from the blank were mostly more negative than the measured ones. This layer's mean shift is negative from the blank and positive from the stack with no layer, so the calculation doesn't show which way it moves a threshold.", "threshold_shift_of_all_cells_V": {"mean": -0.12, "standard_error": 0.07, "cells": 124, "mean_from_the_stack_with_no_layer": 0.134}, "r2SCAN": {"vacuum_step_hafnia_less_silica_eV": -1.19, "slab_gap_eV": 2.717, "highest_filled_state_shares": {"O": 0.95, "Si": 0.0, "Hf": 0.05, "Ti": 0.0, "Ge": 0.0}, "lowest_empty_state_shares": {"O": 0.23, "Si": 0.0, "Hf": 0.05, "Ti": 0.69, "Ge": 0.02}, "threshold_shift_V": -0.1, "largest_force_left_eV_per_angstrom": 0.442, "dopants": {"Ge": {"effective_coordination_number": 4.25, "oxygen_bond_angstrom": 1.794, "share_of_its_oxygens_on_Si": 0.2, "share_of_its_oxygens_on_Hf": 0.53}, "Ti": {"effective_coordination_number": 4.63, "oxygen_bond_angstrom": 1.911, "share_of_its_oxygens_on_Si": 0.17, "share_of_its_oxygens_on_Hf": 0.72}}, "Si_O_Si_bridges": 43, "oxygens_on_one_Si": 10, "O_O_bonds": 0}, "structure_from_the_learned_potentials": {"cell_angstrom": [10.5, 10.5, 29.0], "elements": "O O O Si O Si Si Si Si O O O Si O O Si O O Si O Si O O Si O Si O Si O Si O O O O O Si O O Si O Si O O O O O O Si O O O O O O O Si O Si Si Si Si O Si O O O O O Si O O O O Hf O Hf Hf O O O O O O O O O Hf Hf O O O Hf O Hf O O O O Hf O Hf O O O Hf O Hf Hf O O O O Hf Hf Hf O Hf Hf O Hf O O O Hf Hf Hf O O O Hf O Hf O O O O O O O O Hf O O O O Ti Ge Ge O Ti Ti O Ge O O O O O O Ti O O O O O O Ge O", "tags": "101001111001011111000011000010001111110101010010000100011110101101010100221221221222211121211122222122112111212212211112111122121221112121111222111111111111111111111111", "positions_angstrom": [[2.382, 4.905, 10.324], [8.64, 5.703, 7.542], [0.952, 10.095, 11.4], [5.654, 4.928, 6.732], [6.681, 10.021, 8.842], [6.523, 1.163, 9.088], [9.809, 1.926, 12.815], [1.657, 1.057, 11.35], [1.276, 4.602, 9.176], [6.353, 4.644, 8.179], [8.553, 8.902, 7.424], [9.207, 0.477, 12.368], [1.719, 0.686, 8.523], [4.19, 1.874, 15.555], [8.133, 4.419, 9.961], [5.368, 1.487, 14.505], [2.407, 9.838, 9.083], [9.184, 9.578, 10.05], [2.967, 1.622, 5.954], [2.766, 3.223, 5.643], [8.082, 9.222, 8.921], [2.188, 3.916, 8.012], [7.309, 7.7, 9.206], [9.872, 9.74, 11.536], [8.873, 7.211, 5.395], [7.969, 4.474, 8.389], [9.904, 9.843, 5.383], [2.728, 4.519, 6.597], [0.905, 1.949, 12.476], [0.227, 0.651, 5.924], [0.451, 7.987, 6.764], [4.494, 1.259, 5.461], [5.271, 1.827, 12.946], [8.006, 1.816, 9.653], [9.128, 2.972, 11.8], [3.156, 8.424, 9.272], [1.376, 1.565, 9.824], [5.036, 6.026, 10.198], [8.563, 2.838, 6.001], [4.704, 8.148, 13.263], [8.208, 5.837, 5.971], [5.507, 1.392, 10.319], [2.876, 1.287, 7.548], [7.372, 8.532, 13.923], [8.455, 3.114, 7.615], [5.592, 3.574, 5.867], [3.147, 8.635, 16.42], [9.53, 8.482, 6.21], [0.432, 0.506, 7.54], [6.58, 5.996, 5.924], [1.726, 0.815, 5.262], [2.706, 7.881, 10.752], [4.114, 5.325, 6.858], [0.811, 6.047, 8.551], [7.326, 1.817, 5.586], [5.905, 7.452, 9.997], [6.43, 7.914, 11.462], [6.259, 7.676, 13.031], [3.882, 5.098, 10.959], [1.43, 6.865, 7.299], [4.606, 2.023, 11.498], [1.761, 5.754, 6.148], [9.013, 3.082, 10.219], [10.474, 3.664, 9.595], [8.563, 4.352, 5.315], [4.428, 3.596, 11.194], [5.712, 1.647, 7.699], [4.767, 8.432, 9.345], [5.797, 2.002, 6.128], [9.757, 8.429, 12.46], [2.737, 7.598, 7.929], [9.898, 2.016, 5.62], [8.192, 2.997, 21.925], [9.666, 9.996, 23.309], [4.966, 4.526, 15.022], [9.667, 2.996, 23.309], [1.828, 8.246, 22.206], [6.97, 4.859, 20.1], [0.461, 4.744, 23.677], [2.941, 6.496, 21.922], [0.538, 8.421, 15.518], [5.662, 6.498, 21.728], [8.52, 1.247, 23.738], [3.269, 4.746, 23.736], [8.19, 6.499, 21.926], [1.489, 1.202, 19.884], [0.076, 2.981, 19.613], [2.816, 8.402, 18.396], [0.461, 8.246, 23.68], [2.762, 6.276, 15.2], [5.661, 9.996, 21.728], [2.418, 1.268, 18.018], [1.398, 3.103, 18.123], [0.291, 6.464, 19.618], [0.415, 2.995, 21.721], [5.709, 1.245, 23.685], [2.943, 2.996, 21.921], [8.521, 8.248, 23.738], [4.415, 2.995, 23.312], [3.94, 10.357, 18.709], [7.078, 1.247, 22.213], [3.268, 1.247, 23.735], [6.498, 9.342, 17.716], [7.844, 0.999, 16.774], [7.08, 4.747, 22.212], [3.817, 2.765, 18.028], [5.534, 6.261, 19.698], [0.034, 9.939, 19.679], [0.412, 9.995, 21.722], [4.525, 8.054, 19.353], [0.413, 6.496, 21.723], [8.522, 4.748, 23.737], [8.134, 8.023, 18.35], [7.076, 8.247, 22.215], [1.83, 4.744, 22.206], [6.755, 3.093, 17.915], [8.387, 2.819, 15.864], [7.192, 9.67, 15.817], [9.432, 6.408, 18.087], [4.412, 9.995, 23.312], [1.562, 8.294, 20.081], [8.154, 7.873, 16.214], [1.48, 4.713, 20.112], [2.83, 4.593, 18.568], [1.829, 1.246, 22.206], [9.666, 6.496, 23.309], [9.543, 8.18, 19.89], [5.71, 4.745, 23.682], [9.167, 10.045, 15.144], [4.413, 6.494, 23.312], [5.664, 2.995, 21.728], [5.144, 3.321, 16.607], [9.551, 4.692, 19.849], [9.197, 3.032, 17.837], [3.268, 8.246, 23.734], [1.341, 9.802, 18.084], [0.46, 1.247, 23.677], [4.113, 4.979, 19.942], [1.929, 6.497, 18.253], [4.373, 5.294, 17.344], [8.098, 4.817, 18.418], [2.94, 9.996, 21.922], [8.189, 9.997, 21.925], [5.708, 8.246, 23.687], [6.849, 8.37, 20.029], [7.792, 1.548, 18.508], [3.285, 7.565, 12.377], [4.436, 6.025, 15.678], [6.652, 6.164, 13.496], [9.381, 8.221, 14.226], [0.041, 10.054, 16.444], [7.869, 4.767, 16.12], [2.213, 7.942, 15.143], [6.597, 0.717, 19.606], [9.484, 2.401, 14.314], [9.175, 6.499, 14.353], [2.085, 8.277, 13.43], [9.353, 9.739, 17.887], [3.578, 5.84, 12.381], [7.447, 6.34, 15.161], [9.34, 1.255, 19.669], [5.768, 10.464, 14.758], [3.235, 1.147, 11.587], [5.731, 7.173, 15.717], [1.041, 1.016, 16.418], [6.842, 6.423, 18.138], [5.591, 9.662, 19.318], [6.564, 2.484, 15.116]]}, "structure_after_r2SCAN": {"cell_angstrom": [10.5, 10.5, 29.0], "elements": "O O O Si O Si Si Si Si O O O Si O O Si O O Si O Si O O Si O Si O Si O Si O O O O O Si O O Si O Si O O O O O O Si O O O O O O O Si O Si Si Si Si O Si O O O O O Si O O O O Hf O Hf Hf O O O O O O O O O Hf Hf O O O Hf O Hf O O O O Hf O Hf O O O Hf O Hf Hf O O O O Hf Hf Hf O Hf Hf O Hf O O O Hf Hf Hf O O O Hf O Hf O O O O O O O O Hf O O O O Ti Ge Ge O Ti Ti O Ge O O O O O O Ti O O O O O O Ge O", "tags": "101001111001011111000011000010001111110101010010000100011110101101010100221221221222211121211122222122112111212212211112111122121221112121111222111111111111111111111111", "positions_angstrom": [[2.368, 4.861, 10.326], [8.64, 5.703, 7.542], [0.889, 10.032, 11.468], [5.654, 4.928, 6.732], [6.681, 10.021, 8.842], [6.506, 1.158, 9.085], [9.717, 1.856, 12.852], [1.581, 1.008, 11.386], [1.261, 4.593, 9.175], [6.353, 4.644, 8.179], [8.553, 8.902, 7.424], [9.126, 0.408, 12.397], [1.719, 0.686, 8.523], [3.883, 2.056, 15.207], [8.136, 4.414, 9.962], [5.153, 1.411, 14.436], [2.397, 9.84, 9.093], [9.164, 9.536, 10.076], [2.967, 1.622, 5.954], [2.766, 3.223, 5.643], [8.082, 9.222, 8.921], [2.188, 3.916, 8.012], [7.274, 7.699, 9.196], [9.804, 9.664, 11.591], [8.873, 7.211, 5.395], [7.969, 4.474, 8.389], [9.904, 9.843, 5.383], [2.728, 4.519, 6.597], [0.82, 1.878, 12.53], [0.227, 0.651, 5.924], [0.451, 7.987, 6.764], [4.494, 1.259, 5.461], [5.311, 1.666, 12.864], [7.976, 1.817, 9.66], [9.09, 2.925, 11.818], [3.116, 8.413, 9.282], [1.311, 1.51, 9.85], [4.995, 5.989, 10.164], [8.563, 2.838, 6.001], [4.496, 8.285, 13.073], [8.208, 5.837, 5.971], [5.431, 1.379, 10.259], [2.876, 1.287, 7.548], [7.07, 8.547, 13.891], [8.455, 3.114, 7.615], [5.592, 3.574, 5.867], [2.714, 8.181, 16.498], [9.53, 8.482, 6.21], [0.432, 0.506, 7.54], [6.58, 5.996, 5.924], [1.726, 0.815, 5.262], [2.561, 7.834, 10.71], [4.114, 5.325, 6.858], [0.811, 6.047, 8.551], [7.326, 1.817, 5.586], [5.877, 7.422, 9.991], [6.408, 7.804, 11.467], [6.007, 7.661, 13.002], [3.865, 5.066, 10.955], [1.43, 6.865, 7.299], [4.56, 1.974, 11.469], [1.761, 5.754, 6.148], [8.998, 3.071, 10.235], [10.465, 3.655, 9.612], [8.563, 4.352, 5.315], [4.408, 3.567, 11.248], [5.712, 1.647, 7.699], [4.722, 8.43, 9.419], [5.797, 2.002, 6.128], [9.585, 8.352, 12.507], [2.737, 7.598, 7.929], [9.898, 2.016, 5.62], [7.691, 2.579, 21.998], [9.164, 9.578, 23.383], [5.266, 4.74, 15.393], [9.166, 2.578, 23.383], [1.327, 7.828, 22.28], [6.519, 4.497, 20.153], [-0.04, 4.326, 23.75], [2.44, 6.078, 21.995], [0.161, 8.073, 15.473], [5.161, 6.08, 21.801], [8.019, 0.83, 23.811], [2.768, 4.328, 23.809], [7.689, 6.082, 21.999], [1.024, 0.813, 19.985], [-0.398, 2.572, 19.705], [2.334, 8.001, 18.49], [-0.04, 7.829, 23.753], [2.569, 5.996, 15.073], [5.16, 9.579, 21.802], [1.983, 0.9, 18.125], [0.938, 2.696, 18.225], [-0.182, 6.072, 19.699], [-0.086, 2.578, 21.795], [5.208, 0.828, 23.758], [2.442, 2.579, 21.994], [8.02, 7.831, 23.812], [3.914, 2.577, 23.385], [3.503, 10.001, 18.791], [6.577, 0.83, 22.287], [2.767, 0.829, 23.808], [6.077, 9.029, 17.827], [7.388, 0.673, 16.838], [6.579, 4.33, 22.285], [3.361, 2.437, 17.874], [5.091, 5.878, 19.759], [-0.434, 9.548, 19.744], [-0.089, 9.577, 21.796], [4.061, 7.667, 19.392], [-0.088, 6.079, 21.796], [8.02, 4.331, 23.81], [7.68, 7.65, 18.399], [6.575, 7.83, 22.288], [1.329, 4.327, 22.28], [6.282, 2.771, 17.968], [8.15, 2.503, 15.917], [6.694, 9.333, 15.88], [8.974, 6.045, 18.174], [3.911, 9.578, 23.386], [1.091, 7.884, 20.156], [7.728, 7.517, 16.254], [1.033, 4.316, 20.169], [2.345, 4.223, 18.583], [1.328, 0.829, 22.279], [9.165, 6.079, 23.382], [9.064, 7.8, 19.964], [5.209, 4.328, 23.755], [8.762, 9.744, 15.281], [3.912, 6.077, 23.385], [5.163, 2.578, 21.801], [4.797, 3.165, 16.624], [9.099, 4.303, 19.922], [8.743, 2.63, 17.966], [2.767, 7.828, 23.807], [0.923, 9.434, 18.175], [-0.041, 0.83, 23.75], [3.67, 4.586, 19.916], [1.431, 6.115, 18.308], [3.817, 5.043, 17.318], [7.676, 4.448, 18.471], [2.439, 9.579, 21.995], [7.688, 9.58, 21.998], [5.207, 7.828, 23.76], [6.378, 7.96, 20.092], [7.301, 1.182, 18.561], [3.101, 7.52, 12.338], [4.158, 6.04, 15.842], [6.214, 6.152, 13.542], [8.975, 8.003, 14.2], [-0.35, 9.664, 16.5], [7.772, 4.436, 16.194], [1.837, 7.603, 15.108], [6.143, 0.356, 19.736], [9.31, 2.238, 14.361], [8.635, 6.301, 14.266], [1.852, 8.073, 13.434], [8.946, 9.323, 17.935], [3.533, 5.827, 12.36], [6.97, 5.991, 15.238], [8.87, 0.833, 19.717], [5.362, 10.396, 14.906], [3.166, 1.139, 11.604], [5.346, 7.297, 15.744], [0.673, 0.625, 16.488], [6.362, 6.025, 18.133], [5.141, 9.298, 19.41], [6.321, 2.336, 15.176]]}, "run_times": ["melt and quench of 2 cells with the learned potential PET-MAD, 64 runs (168 atoms): 2,103 to 5,665 s each on 4 vCPUs (AMD EPYC, Intel Xeon).", "r²SCAN relaxation, 126 runs (168 atoms): 106 to 608 s each on 16 vCPUs (AMD EPYC, Intel Xeon).", "HSE06 single point, 4 runs (168 atoms): 455 to 755 s each on 16 vCPUs (AMD EPYC)."]}